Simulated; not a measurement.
{"formula": "InGaBr4", "space_group": "P2/c", "property": "electric field gradients and quadrupole couplings", "method": {"name": "r²SCAN+rVV10", "program": "dft", "known_error": "In our tests on 74 crystals, 83 quadrupole couplings of various elements lay typically 10% from the measured ones, and within 25% four times in five, though small ones can be far off."}, "notes": ["The gradients are for atoms at rest. Vzz is the tensor's principal value of largest size. A coupling is the size of eQVzz/h, for the isotope's tabulated quadrupole moment Q (Stone, IAEA, INDC(NDS)-0833, 2021). A site's number counts its element's sites in the structure's order.", "Spin–orbit coupling is left out, which can move the gradients at and beside In. In our tests it moved some heavy elements' by next to nothing, and Bi's in Bi₂Se₃ by over half.", "The remaining notes are on the crystal's structure and ground state.", "The gap of a halide in r²SCAN+rVV10 is typically 25 to 35% too narrow, by our tests."], "caution": "Some of these results are doubtful; see the notes after them.", "structure": {"cell": {"a": 8.679, "b": 7.332, "c": 13.027, "beta": 106.3}, "sites": [["In", "2e", 0, 0.0888, 0.25], ["In", "2f", 0.5, 0.6211, 0.25], ["Ga", "4g", 0.2843, 0.2127, 0.047], ["Br", "4g", 0.1531, 0.4267, 0.1264], ["Br", "4g", 0.1993, 0.2622, 0.8612], ["Br", "4g", 0.21, 0.0798, 0.5858], ["Br", "4g", 0.4394, 0.2598, 0.3921]], "relaxed_in": "r²SCAN+rVV10", "starting_structure": "a calculated one from the Materials Project"}, "values": {"sites": {"In1": {"Vzz_1e21_V_per_m2": 3.34, "asymmetry": 0.82, "isotope": "115In", "quadrupole_coupling_size_MHz": 62.4, "highest_NQR_line_MHz": 9.81}, "In2": {"Vzz_1e21_V_per_m2": 2.0, "asymmetry": 0.66, "isotope": "115In", "quadrupole_coupling_size_MHz": 37.3, "highest_NQR_line_MHz": 5.99}, "Ga": {"Vzz_1e21_V_per_m2": -1.02, "asymmetry": 0.74, "isotope": "69Ga", "quadrupole_coupling_size_MHz": 4.23, "highest_NQR_line_MHz": 2.3}, "Br1": {"Vzz_1e21_V_per_m2": 34.6, "asymmetry": 0.28, "Vzz_axis": "towards a neighbouring Ga", "isotope": "79Br", "quadrupole_coupling_size_MHz": 258, "highest_NQR_line_MHz": 131}, "Br2": {"Vzz_1e21_V_per_m2": 34.1, "asymmetry": 0.27, "Vzz_axis": "towards a neighbouring Ga", "isotope": "79Br", "quadrupole_coupling_size_MHz": 255, "highest_NQR_line_MHz": 129}, "Br3": {"Vzz_1e21_V_per_m2": 36.5, "asymmetry": 0.08, "Vzz_axis": "towards a neighbouring Ga", "isotope": "79Br", "quadrupole_coupling_size_MHz": 272, "highest_NQR_line_MHz": 136}, "Br4": {"Vzz_1e21_V_per_m2": 37.5, "asymmetry": 0.2, "Vzz_axis": "towards a neighbouring Ga", "isotope": "79Br", "quadrupole_coupling_size_MHz": 280, "highest_NQR_line_MHz": 141}}}, "ground_state": {"method": "r²SCAN+rVV10", "program": "dft", "energy_above_hull_meV_per_atom": 0, "magnetic_order": "none"}, "notes_on_the_results": {"notes": ["By Löwdin's projections, Br1's p orbital along the axis of Vzz holds 1.56 electrons, and the two across it 1.86 each on average; Br3's p orbital along the axis of Vzz holds 1.55 electrons, and the two across it 1.87 each on average; Br4's p orbital along the axis of Vzz holds 1.55 electrons, and the two across it 1.88 each on average. These counts move charge from anions to cations, so they compare only between sites with like neighbours, and to about 0.03 electron. In our tests such counts followed large changes of a gradient, but not always those of about 10%.", "Where the asymmetry is near 1, Vzz's sign and axis say little."]}, "run_times": {"this_property": ["r²SCAN+rVV10 single point with electric field gradients (24 atoms, 60 k-points): 18 s on 16 vCPUs (AMD EPYC).", "r²SCAN+rVV10 single point (24 atoms, 60 k-points): 26 s on 16 vCPUs (AMD EPYC).", "Together these used 12 vCPU-minutes."]}}